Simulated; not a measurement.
{"formula": "CaGe2", "space_group": "R-3m", "property": "Seebeck coefficient against doping and temperature", "of": {"carriers": "holes"}, "method": {"name": "Boltzmann equation at a constant relaxation time, on HSE06's bands with spin–orbit coupling", "program": "The DFT code and BoltzTraP2 26.3.1", "known_error": "In our tests on five undoped semimetals at 300 K, it had the wrong sign in two, and missed the measured coefficients by 8 to 79 μV/K, while it gave another, Fe₂VAl, a false gap of about 1 eV. In later tests with the DFT code on ScAs and WSi₂, whose bands overlap by over 1 eV, it had the right signs, and missed their small coefficients by up to 7 μV/K. Our only test on a doped crystal whose bands overlap by over 0.1 eV in r²SCAN was Cu₃SbSe₄, which is really a semiconductor, and there it missed measured coefficients by up to 370 μV/K. Our tests had bands that were fitted to HSE06's levels at fewer k-points."}, "notes": ["Each mass is that of one parabolic band with as many holes and the same conductivity or Seebeck coefficient. Those are of the holes alone, and count the undoped crystal's own among them.", "The values without an axis are for grains of all orientations side by side.", "While one sign of carrier conducts, the coefficient depends on how the relaxation time changes with energy, and not on its length. The second set of values has scattering in proportion to the density of states, which in doped crystals missed measurements by more, nearly always falling short, and sometimes had the wrong sign. Among undoped semimetals it had the measured sign in CoSi, NbP, NbAs, TaAs and ScAs, but on r²SCAN's bands not in Fe₂VAl.", "Doping only moves the Fermi level in the static crystal's bands, which is crude at 10²¹ per cm³. Phonon drag and polarons are left out, and whether the crystal can be so doped or so heated isn't calculated."], "caution": "Some of these results are doubtful; see the notes after them.", "values": {"net_doping_per_cm3": [1e+18, 1e+19, 1e+20, 1e+21], "seebeck_coefficient_microvolt_per_K": {"300 K": [-23, -23, -22, 8], "600 K": [-39, -39, -36, 15], "900 K": [-48, -48, -43, 21]}, "seebeck_coefficient_with_scattering_by_density_of_states_microvolt_per_K": {"300 K": [18, 19, 28, -2], "600 K": [56, 57, 63, -4], "900 K": [68, 68, 69, -3]}, "seebeck_coefficient_by_axis_microvolt_per_K": {"a": {"300 K": [-32, -32, -32, 8], "600 K": [-56, -56, -53, 17], "900 K": [-73, -73, -68, 23]}, "c": {"300 K": [-15, -15, -14, 7], "600 K": [-23, -22, -20, 15], "900 K": [-24, -24, -20, 20]}}, "conductivity_over_relaxation_time_1e18_per_ohm_m_s": {"300 K": [71, 71, 67, 75], "600 K": [72, 72, 68, 75], "900 K": [74, 74, 71, 75]}, "conductivity_over_relaxation_time_by_axis_1e18_per_ohm_m_s": {"a": {"300 K": [52, 52, 48, 46], "600 K": [52, 52, 49, 46], "900 K": [54, 54, 51, 46]}, "c": {"300 K": [110, 110, 110, 130], "600 K": [110, 110, 110, 130], "900 K": [110, 110, 110, 130]}}, "undoped_seebeck_coefficient_microvolt_per_K": {"300 K": -23, "600 K": -39, "900 K": -48}, "undoped_seebeck_coefficient_with_scattering_by_density_of_states_microvolt_per_K": {"300 K": 18, "600 K": 56, "900 K": 68}, "undoped_seebeck_coefficient_by_axis_microvolt_per_K": {"a": {"300 K": -32, "600 K": -56, "900 K": -73}, "c": {"300 K": -15, "600 K": -23, "900 K": -24}}, "undoped_conductivity_over_relaxation_time_1e18_per_ohm_m_s": {"300 K": 71, "600 K": 72, "900 K": 74}, "undoped_conductivity_over_relaxation_time_by_axis_1e18_per_ohm_m_s": {"a": {"300 K": 52, "600 K": 53, "900 K": 54}, "c": {"300 K": 110, "600 K": 110, "900 K": 110}}, "undoped_carriers_of_each_sign_per_cm3": {"300 K": 3.9e+20, "600 K": 4.1e+20, "900 K": 4.4e+20}, "fermi_level_below_the_valence_band_top_eV": {"300 K": [0.8, 0.8, 0.81, 1.25], "600 K": [0.81, 0.81, 0.83, 1.25], "900 K": [0.83, 0.84, 0.86, 1.24]}, "conductivity_mass_in_electron_masses": {"300 K": [0.25, 0.25, 0.26, 0.37], "600 K": [0.26, 0.26, 0.27, 0.38], "900 K": [0.27, 0.27, 0.28, 0.38]}, "seebeck_mass_in_electron_masses": {"300 K": [0.18, 0.18, 0.18, 0.26], "600 K": [0.19, 0.19, 0.19, 0.26], "900 K": [0.19, 0.19, 0.2, 0.26]}, "highest_power_factor_over_relaxation_time_1e10_W_per_m_K2_s": {"300 K": 0.47, "600 K": 1.8, "900 K": 3.4}, "doping_at_that_power_factor_per_cm3": {"300 K": 9e+20, "600 K": 1e+21, "900 K": 1e+21}, "seebeck_coefficient_at_that_power_factor_microvolt_per_K": {"300 K": 8, "600 K": 15, "900 K": 21}, "overlap_of_these_bands_eV": 0.94}, "structure": {"cell": {"a": 3.974, "c": 15.719}, "sites": [["Ca", "3a", 0, 0, 0], ["Ge", "6c", 0, 0, 0.2015]], "relaxed_in": "r²SCAN", "starting_structure": "a calculated one from the Materials Project"}, "ground_state": {"method": "r²SCAN", "program": "dft", "energy_above_hull_meV_per_atom": 0, "magnetic_order": "none"}, "notes_on_the_results": {"notes": ["HSE06's levels were calculated at every k-point. A rough fit to them, from r²SCAN's bands, served only to choose the first of those k-points.", "The bands have an overlap of 0.94 eV. A narrow gap or an overlap can change much with the method, and these results with it.", "Within 0.3 eV of their top, the valence bands have maxima at a point near k = (0.03, 0.04, 1.49) (6 valleys). Here k is in the reciprocal axes of the conventional cell. Valleys with a barrier of under 15 meV between them count as one. Where two bands cross, the interpolation can make the crossing look like a valley.", "The sums count the calculated bands' states within 1.2 eV of the band edges, with BoltzTraP2's limit on the Fermi function's argument (fd._FD_XMAX) set to 60. For the second set, our script finds the mean squared velocity at each energy in bins of 0.005 meV, on up to eight randomly shifted k-meshes.", "BoltzTraP2 interpolated the bands from 587 k-points that symmetry leaves distinct, and misses further points in and around the overlap by about 4 meV. As a check, the sums were repeated with those further points in the interpolation, and on a coarser mesh of the interpolated bands, each time with other random shifts. That changes the given tables of Seebeck coefficients and conductivities by 1% or less, with a coefficient's size taken as at least 86 μV/K and at most 500.", "If the real crystal has a gap, even HSE06 may leave it too narrow or closed, since the structure was relaxed without one, which can move the bonds that set it.", "The undoped crystal's own electrons and holes change the coefficient by 10 μV/K or more up to 10²⁰ per cm³ at 300 K, up to 10²⁰ at 600 K and up to 10²⁰ at 900 K, and the second set's often at heavier doping and lower temperature too. Those values, of which some even have their sign reversed, hang on the overlap, and on giving electrons and holes the same relaxation time.", "The undoped values hang on the overlap, and the coefficient above all on the assumption that electrons and holes have the same relaxation time. At 300, 600 and 900 K the two sets disagree even in its sign, so the bands alone don't settle it.", "The highest power factor is sought among the dopings of 10¹⁷ to 10²¹ per cm³ that give the coefficient the carriers' own sign, and leave the Fermi level within 0.5 eV of the overlap. At 600 and 900 K it is still rising at one of those limits. At 300, 600 and 900 K its coefficient is under 100 μV/K in size, so the carriers' own conduction of heat would leave a poor thermoelectric."]}, "run_times": {"this_property": ["r²SCAN+SOC single point with band energies, 4 runs (3 atoms, 864 k-points): from 5 s (bands at 72 k-points) to 14 s (bands at 258 k-points) on 16 vCPUs (AMD EPYC), summing to 41 s.", "r²SCAN+SOC single point with band energies, 4 runs (3 atoms, 864 k-points): from 14 s (bands at 3 k-points) to 17 s (bands at 31 k-points) on 4 vCPUs (AMD EPYC), summing to 62 s.", "Gaussian-process model of a hybrid's correction to the bands, 5 runs: 1 to 2 s each on 4 vCPUs, summing to 6 s.", "HSE06+SOC single point with band energies, 8 runs (3 atoms, 108 k-points, light settings): from 29 s (bands at 28 k-points) to 2.9 min (bands at 313 k-points) on 16 vCPUs, summing to 9.3 min.", "BoltzTraP2, band interpolation and Boltzmann transport, 3 runs (3 atoms, 7 bands): from 19 s to 35 s (both of those: 587 irreducible k-points) on 4 vCPUs (AMD EPYC), summing to 77 s.", "BoltzTraP2, band interpolation and search for valleys (3 atoms, 7 bands, 587 irreducible k-points): 8 s on 4 vCPUs (AMD EPYC).", "Together these used 2.8 vCPU-hours."]}}